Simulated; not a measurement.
{"formula": "C3H5N3O8", "space_group": "Cmc2_1", "property": "Bader charges", "method": {"name": "r²SCAN+rVV10, with Bader's analysis of the density", "program": "our DFT code", "known_error": "In our tests on over 100 crystals, our DFT code's and VASP's mean charges of an element differed by 0.01 e in the median, and by about 0.3 e at most, in perchlorates, where our DFT code's match a calculation with all the electrons."}, "notes": ["Sites are numbered by element in the order of the structure's list, and are given only where an element's atoms differ by 0.05 e or more.", "A Bader charge is not an oxidation state: in a salt it's usually smaller, and in an alloy it also counts how the atoms share the space.", "Our own script averages the atoms' charges, and gives any maximum of the density on a bond between two like atoms of a non-metal or metalloid to those atoms.", "The remaining notes are on the crystal's structure and ground state.", "In a crystal of molecules, the gap in r²SCAN+rVV10 was typically 35 to 45% narrower than by G₀W₀ in our tests."], "values": {"mean_charges_e": {"C": 0.37, "H": 0.13, "O": -0.5, "N": 0.75}, "charges_of_unlike_sites_e": {"C1": 0.23, "C2": 0.43, "O1": -0.46, "O2": -0.5, "O3": -0.42, "O4": -0.68, "O5": -0.43, "N1": 0.45, "N2": 0.9}, "mean_basin_volumes_Å3": {"C": 7.1, "H": 5.0, "O": 14.9, "N": 5.9}}, "structure": {"cell": {"a": 13.913, "b": 9.367, "c": 5.669}, "sites": [["C", "4a", 0, 0.2282, 0], ["C", "8b", 0.088, 0.3018, 0.1023], ["H", "4a", 0, 0.1133, 0.0277], ["H", "8b", 0.0888, 0.4142, 0.054], ["H", "8b", 0.087, 0.2917, 0.2935], ["O", "4a", 0, 0.1443, 0.6097], ["O", "4a", 0, 0.3728, 0.6627], ["O", "8b", 0.1587, 0.0668, 0.2616], ["O", "8b", 0.177, 0.2497, 0.0093], ["O", "8b", 0.2088, 0.4064, 0.5618], ["N", "4a", 0, 0.2496, 0.7353], ["N", "8b", 0.2115, 0.1243, 0.1238]], "relaxed_in": "r²SCAN+rVV10", "starting_structure": "a measured one from the Crystallography Open Database"}, "ground_state": {"method": "r²SCAN+rVV10", "program": "our DFT code", "energy_above_hull_meV_per_atom": 747, "magnetic_order": "none"}, "notes_on_the_results": {"notes": ["The remaining notes are on the crystal's structure and ground state.", "Its volume ends 7% smaller than in the measured structure from which it began. The calculation leaves out thermal and zero-point expansion."]}, "run_times": {"this_property": ["Our DFT code, r²SCAN+rVV10 single point with Bader charges (38 atoms, 120 k-points): 13 s on 16 vCPUs (AMD EPYC)."]}}